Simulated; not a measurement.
{"formula": "Y2Pt3Sn5", "space_group": "Ibam", "property": "relaxed structure and formation energy", "method": {"name": "r²SCAN", "program": "our DFT code", "known_error": "On alloys and other crystals with few anions or none in our tests, it missed measured formation enthalpies by 0.05 eV per atom and volumes by 1.5% on average. Its competing phases and elements may have used any of our builds. Put on one zero, their energies agreed within 0.13 meV per atom in nine of ten, but about one magnetic run in fifty ended in another state."}, "notes": ["The values with spin–orbit coupling rest on a further run, with no atom moved. All the others leave it out. In our tests on six compounds, our DFT code and VASP differed by 0.01 eV per atom on average in the coupling's effect on the formation energy.", "The hull is built from a list of measured and predicted phases of these elements, in the same method. Most of those were relaxed by a learned potential and then loosely by DFT, which in a few left the potential's cell as it was.", "In our tests the cohesive energies of 22 transition metals missed by 0.4 eV per atom on average, and a compound carries its elements' errors in proportion.", "The states at the Fermi level are averaged over about 0.1 eV.", "A label such as Pt1 counts that element's sites, in the structure's order.", "The formation energy is relative to hcp Y (ferromagnetic in r²SCAN, unlike the real metal; the moments lower that metal by about 40 meV per Y atom), fcc Pt and grey Sn.", "Our list of phases has no other structure of this formula, so none was compared.", "r²SCAN puts grey tin, the reference for Sn, about 0.1 eV per atom too far below white tin, the metal (against the real difference in Mehl et al., arXiv:2010.07168). So a metal's formation energy can be about 0.1 eV too high for each Sn atom, as our fit to measured intermetallics also finds, with a wide scatter. That changes its energy above the hull only where elemental Sn is a competing phase."], "values": {"formation_energy_eV_per_atom": -0.702, "energy_above_hull_meV_per_atom": 140, "cohesive_energy_eV_per_atom": 4.86, "band_gap_eV": 0.0, "states_at_fermi_level_per_eV_per_atom": 0.32, "unenhanced_sommerfeld_coefficient_mJ_per_K2_per_mol_of_atoms": 0.75, "density_g_per_cm3": 9.9, "volume_Å3_per_atom": 22.77, "magnetic_order": "none", "formation_energy_with_spin_orbit_eV_per_atom": -0.683, "band_gap_with_spin_orbit_eV": 0.0, "states_at_fermi_level_with_spin_orbit_per_eV_per_atom": 0.33, "dimensions_of_bonding": 3, "is_polar": false, "nearest_neighbours_Å": {"Pt–Sn": 2.56, "Y–Sn": 3.16}, "neighbours": {"Y": "10 Sn at 3.16 to 3.67 Å and 4 Pt (1 at 3.18, 2 at 3.55 and 1 at 3.64 Å)", "Pt1": "6 Sn (4 at 2.68 and 2 at 2.77 Å) and 2 Pt at 3.35 Å", "Pt2": "5 Sn (1 at 2.56, 2 at 2.65 and 2 at 2.72 Å) and 4 Y (1 at 3.18, 2 at 3.55 and 1 at 3.64 Å)", "Sn1": "4 Pt at 2.72 Å, 4 Sn (2 at 3.35 and 2 at 3.41 Å) and 4 Y at 3.47 Å", "Sn2": "3 Pt (2 at 2.65 and 1 at 2.77 Å), 5 Sn (2 at 3.01, 2 at 3.35 and 1 at 3.41 Å) and 4 Y (2 at 3.33 and 2 at 3.63 Å)", "Sn3": "3 Pt (1 at 2.56 and 2 at 2.68 Å), 2 Sn at 3.01 Å and 4 Y (1 at 3.16, 1 at 3.35 and 2 at 3.67 Å)"}, "lowest_mixture_of_other_formulas": [{"formula": "YPtSn", "space_group": "P-62m", "share_of_atoms": 0.6, "formation_energy_eV_per_atom": -1.183, "structure_is_by_analogy": true}, {"formula": "PtSn2", "space_group": "Fm-3m", "share_of_atoms": 0.3, "formation_energy_eV_per_atom": -0.438, "structure_is_from": "the Materials Project"}, {"formula": "Sn", "share_of_atoms": 0.1}], "energy_above_that_mixture_meV_per_atom": 140}, "structure": {"cell": {"a": 11.009, "b": 12.359, "c": 6.692}, "sites": [["Y", "8j", 0.2194, 0.3513, 0], ["Pt", "4a", 0, 0, 0.25], ["Pt", "8j", 0.1116, 0.6425, 0], ["Sn", "4b", 0.5, 0, 0.25], ["Sn", "8g", 0, 0.2241, 0.25], ["Sn", "8j", 0.1648, 0.0848, 0]], "relaxed_in": "r²SCAN", "before_relaxation": {"source": "a guess, made by putting other elements into a known structure and scaling its cell", "space_group": "Ibam", "cell": {"a": 10.719, "b": 12.751, "c": 6.597}, "sites": [["Y", "8j", 0.2375, 0.364, 0], ["Pt", "4a", 0, 0, 0.25], ["Pt", "8j", 0.1144, 0.633, 0], ["Sn", "4b", 0.5, 0, 0.25], ["Sn", "8g", 0, 0.2389, 0.25], ["Sn", "8j", 0.1505, 0.0992, 0]]}}, "notes_on_the_results": {"notes": ["DFT reaches this structure both by itself and after a learned potential has taken the relaxation's first steps. No distortion of lower symmetry was looked for, except any that an order of spins or orbitals brings, so the crystal may be unstable against one.", "No lower state came from starting with parallel or opposed spins."]}, "run_times": {"relaxation_and_ground_state": ["The learned potential PET-MAD, first guess at the structure, which DFT may not use (20 atoms): 17 s on 4 vCPUs (Intel Xeon).", "Our DFT code, r²SCAN single point, 3 runs (20 atoms): from 28 s (96 k-points, light settings) to 38 s (24 k-points, spin-polarised) on 4 vCPUs (Intel Xeon), summing to 1.7 min.", "Our DFT code, r²SCAN single point, 9 runs: from 12 s (20 atoms, 96 k-points, spin-polarised, light settings) to 83 s (40 atoms, 48 k-points, spin-polarised, light settings) on 16 vCPUs (Intel Xeon), summing to 5.5 min.", "Our DFT code, r²SCAN relaxation, 3 runs (20 atoms): from 18 s (256 k-points, 4 steps) to 45 s (96 k-points, 5 steps) on 16 vCPUs, summing to 82 s.", "Our DFT code, r²SCAN single point with band energies (20 atoms, 96 k-points, bands at 108 k-points): 50 s on 16 vCPUs (Intel Xeon).", "Our DFT code, r²SCAN single point with density of states (20 atoms, 45 k-points, 360-point k-mesh for the density of states): 28 s on 16 vCPUs (Intel Xeon).", "Our DFT code, r²SCAN+SOC single point with density of states (20 atoms, 45 k-points, 360-point k-mesh for the density of states): 41 s on 16 vCPUs (Intel Xeon).", "Together these used 2.5 vCPU-hours."]}}